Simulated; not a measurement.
{"formula": "Li4AlCr3O8", "space_group": "P-1", "property": "band gap", "method": {"name": "HSE06, without phonons or spin–orbit coupling", "program": "dft", "known_error": "In our tests on 44 magnetic insulators of 3d metals, HSE06 missed the measured gap, mostly an edge of absorption, by 0.7 eV on average, and was usually too wide."}, "notes": ["Excitations within a partly filled d shell can absorb light far below this gap.", "The remaining notes are on the crystal's structure and ground state.", "r²SCAN+U can choose the wrong magnetic order, or give one to a crystal that really has none."], "structure": {"cell": {"a": 4.976, "b": 5.054, "c": 5.762, "alpha": 106.55, "beta": 90.02, "gamma": 99.44}, "sites": [["Li", "2i", 0.248, 0.4994, 0.8765], ["Li", "2i", 0.2489, 0.4997, 0.373], ["Al", "1a", 0, 0, 0], ["Cr", "1b", 0, 0, 0.5], ["Cr", "2i", 0.4997, 0.9992, 0.7524], ["O", "2i", 0.1233, 0.7773, 0.7033], ["O", "2i", 0.1243, 0.7794, 0.1857], ["O", "2i", 0.3573, 0.2228, 0.0552], ["O", "2i", 0.3744, 0.2285, 0.5575]], "relaxed_in": "r²SCAN+U (U = 1 eV on Cr)", "starting_structure": "a calculated one from the Materials Project"}, "values": {"band_gap_eV": 5.15, "gap_type": null, "least_direct_gap_eV": null, "sizes_of_the_largest_moments_within_atomic_spheres_μB": {"Cr": 2.44}}, "ground_state": {"method": "r²SCAN+U", "program": "dft", "energy_above_hull_meV_per_atom": 2, "band_gap_eV": 3.64, "magnetic_order": "antiferromagnetic"}, "notes_on_the_results": {"notes": ["Whether the gap is direct is left open, since the calculated cell, of 32 atoms, is nearly 8 copies of a smaller one, whose bands it folds together."]}, "run_times": {"this_property": ["HSE06 single point with band energies (32 atoms, 24 k-points, bands at 7 k-points, spin-polarised): 30 s on 16 vCPUs (AMD EPYC)."]}}